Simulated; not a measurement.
{"formula": "Ba6RhP", "space_group": "R-3", "property": "plasma frequency and Fermi velocity", "method": {"name": "r²SCAN", "program": "The DFT code and BoltzTraP2 26.3.1", "known_error": "In our tests on 28 metals, its plasma frequencies missed the measured ones by 13% in the median and were mostly too high, most of all in the magnets Fe and FeSn, at 1.7 and 2.6 times the measured."}, "notes": ["BoltzTraP2 interpolated the bands from 2836 irreducible k-points. The sums over the Fermi surface are at 300 K, without spin–orbit coupling, averaged over magnetic domains. The plasma frequency is Drude's, unscreened. All electrons are taken to have one mean free path λ, which isn't calculated. Correlations that make electrons heavier are left out.", "These are the figures of the magnetic order that is given, and can change much with that order."], "caution": "The crystal's structure or ground state is in some doubt; see the notes after the results.", "structure": {"cell": {"a": 7.861, "c": 22.545}, "sites": [["Ba", "18f", 0.0068, 0.3557, 0.7487], ["Rh", "3a", 0, 0, 0], ["P", "3b", 0, 0, 0.5]], "relaxed_in": "r²SCAN", "starting_structure": "a calculated one from the Alexandria database"}, "values": {"plasma_frequency_eV": 1.0, "rms_fermi_velocity_1e5_m_per_s": 1.97, "resistivity_times_mean_free_path_1e-16_ohm_m2": 105, "lowest_plasma_frequency_eV": 0.98, "highest_plasma_frequency_eV": 1.01, "resistivity_times_mean_free_path_along_best_axis_1e-16_ohm_m2": 101, "resistivity_times_mean_free_path_along_worst_axis_1e-16_ohm_m2": 114}, "ground_state": {"method": "r²SCAN", "program": "dft", "energy_above_hull_meV_per_atom": null, "magnetic_order": "antiferromagnetic"}, "notes_on_the_results": {"notes": ["The plasma frequency is 1.01 eV in the ab plane and 0.98 along c, with a root mean square of 1.00. On their own k-mesh, these sums have 0.49 states per eV and atom at the Fermi level.", "The resistivity times λ is 101 × 10⁻¹⁶ Ω m² in the ab plane and 114 along c, with a harmonic mean of 105.", "The remaining notes are on the crystal's structure and ground state.", "The spin density's absolute value adds up to 2.38 μB per formula unit, and the moments within atomic spheres, without their signs, to 0.09. Before it's relaxed, this state lies 12.3 meV per atom below the one without spin. DFT often gives a metal weak moments that the real one lacks, so this one's may not be real.", "The lowest ferromagnetic state lies 8.0 meV per atom above this one, with the full k-points and before either is relaxed.", "In its magnetic order, a distortion strains the crystal by up to 0.8% and shifts atoms by up to 0.04 Å, which is averaged out in the structure that is given.", "The energy above the hull has no value, since the competing phases weren't searched for spins that no one atom holds, which could lower them too. The crystal's state without spin lies at least 89 meV per atom above the hull, by our list of measured and predicted phases in the same method, and perhaps much more."]}, "run_times": {"this_property": ["r²SCAN single point with band energies, 14 runs (16 atoms, 160 k-points, spin-polarised): from 2.5 min (bands at 50 k-points) to 11 min (bands at 320 k-points) on 16 vCPUs (Intel Xeon), summing to 87 min.", "BoltzTraP2, band interpolation and Boltzmann transport, 5 runs (16 atoms, 18 bands): from 5 s (141 irreducible k-points) to 51 s (2,836 irreducible k-points) on 4 vCPUs (AMD EPYC), summing to 82 s.", "Together these used 23 vCPU-hours."]}}